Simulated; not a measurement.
{"formula": "Mg4TiN4", "space_group": "P-1", "property": "point defect", "of": {"defect": "Tm on Mg's site", "site": ["Mg", "2i", 0.2548, 0.7401, 0.5028]}, "method": {"name": "HSE06 supercell at one k-point, with the atoms held where r²SCAN left them after a search in PBEsol, and corrected for its size, with the 4f electrons of Tm held in the core, as many as Tm³⁺ has", "program": "VASP 6.6.1, with our DFT code for the band gap and the permittivities, and pydefect 0.10.1 for the correction", "known_error": "This sort of defect wasn't checked systematically, but donors' levels deeper than 0.1 eV were 0.3 eV from measured ones on average, and anion vacancies' 0.5 eV; any level at which the 4f shell of Tm gains or loses an electron is missing, and so is any charge that needs one."}, "notes": ["Only the nearest neighbours are listed, so longer bonds may be left out.", "The remaining notes are on the crystal's structure and ground state.", "The gap in r²SCAN is typically 20 to 30% too narrow, by our tests."], "caution": "Some of these results are doubtful; see the notes after them.", "structure": {"cell": {"a": 5.424, "b": 5.443, "c": 8.218, "alpha": 70.68, "beta": 83.59, "gamma": 68.87}, "sites": [["Mg", "2i", 0.2267, 0.3235, 0.2957], ["Mg", "2i", 0.2366, 0.5549, 0.9259], ["Mg", "2i", 0.242, 0.9793, 0.0867], ["Mg", "2i", 0.2548, 0.7401, 0.5028], ["Ti", "2i", 0.2222, 0.1072, 0.7301], ["N", "2i", 0.0063, 0.9148, 0.696], ["N", "2i", 0.01, 0.309, 0.8792], ["N", "2i", 0.3404, 0.3196, 0.5267], ["N", "2i", 0.4929, 0.8088, 0.8915]], "relaxed_in": "r²SCAN", "starting_structure": "a calculated one from the Materials Project"}, "values": {"host_band_gap_eV": 2.78, "stable_charges": [1, 0], "further_charges_may_be_stable": true, "transition_levels": [{"charges": "+1/0", "above_valence_band_eV": null, "below_conduction_band_eV": null}]}, "ground_state": {"method": "r²SCAN", "program": "our DFT code", "energy_above_hull_meV_per_atom": 34, "magnetic_order": "none"}, "notes_on_the_results": {"notes": ["Charges from +1 to −1 were calculated, in a supercell of 72 atoms whose images lie 10.2 Å apart. There, at one mean-value k-point, away from Γ, VASP relaxed twelve defect structures with PBEsol, and then, with r²SCAN, the best at each charge that the defect held. A relaxation stops, often at its first step in the second functional, once it is predicted to gain under 4 meV more in the first or 8 meV in the second, and that gain is counted. One that runs out of steps may have up to 50 meV left. The size correction (after Kumagai and Oba) uses a static permittivity of 11.7 to 13.0 by axis. Of three sites it is on the one that is lowest at a charge of +1, by 0.07 and 0.12 eV in PBEsol. Its other charges were started only there, and on another site its levels may differ. Of the four sites that Mg has, only three were calculated.", "VASP then ran HSE06 on three of the defect's structures and on the perfect cell, with the atoms held. Those are the states that were stable in r²SCAN or might become so, and the hybrid hasn't tested any other charge. The valence-band top is the perfect cell's highest level, moved by r²SCAN's step from its k-point to the true top, and the gap of 2.8 eV is HSE06's by our DFT code.", "A carrier is widely spread in the hybrid. In so small a cell its exchange with itself and the size correction then make its level too deep, so that isn't settled.", "As the Fermi level rises through the gap, the defect's charge goes from +1 to 0. (+1/0) isn't settled, and came out 2.64 eV above the valence-band top and 0.15 eV below the conduction-band bottom. No negative state was found to be stable in the gap (though the crossing (0/−1) lies only 0.26 eV inside the conduction band).", "Counting from the valence-band top, the study from r²SCAN's energies, in the same gap, has (+1/0) at 2.66 eV.", "At a charge of +1, it has 4 N at 2.18 to 2.26 Å, where Mg had 4 N at 2.10 to 2.20 Å. At a charge of 0, with one unpaired electron and 34% of the atoms' spin on one Tm, it has 4 N at 2.17 to 2.33 Å, where Mg had 4 N at 2.10 to 2.20 Å.", "At a charge of 0 a carrier has a wide orbital, which in so small a cell gains up to 0.15 eV too much by exchange with itself, so it may be bound that much less.", "The 4f electrons of Tm are held in the core, so any band edge, level or trapping that they would bring is left out. At a charge of −1 the extra electrons spread widely from each of the search's usual starting structures that settled in PBEsol, whose conduction band lies too low. So four distorted starting structures were relaxed again at a k-point where that band lies 0.61 eV higher. None gave a settled structure with those electrons localised in the gap. A DX centre isn't ruled out.", "HSE06 often makes so wide a gap too narrow, by a few tenths of an eV or, in the widest, by over 2 eV, so levels may lie further from one edge or both than is given, and one just inside the true gap may be missed."]}, "run_times": {"this_property": ["Our DFT code, r²SCAN single point (18 atoms, 60 k-points): 14 s on 4 vCPUs (Intel Xeon 6975P-C).", "Our DFT code, HSE06 single point with band energies (18 atoms, 60 k-points, bands at 1 k-point): 93 s on 16 vCPUs (Intel Xeon).", "Our DFT code, r²SCAN single point with band energies (18 atoms, 120 k-points, bands at 4 k-points): 26 s on 4 vCPUs (Intel Xeon Platinum 8488C).", "Our DFT code, r²SCAN DFPT Γ-point phonons, permittivity and Born charges with their ground state (18 atoms, 75 k-points, further k-points of its own for the field's response): 61 s on 16 vCPUs (AMD EPYC).", "pydefect, finite-size charge corrections, 14 runs: 2 to 4 s each on 4 vCPUs (AMD EPYC), summing to 45 s.", "Its runs, timed or not, include those on the perfect crystal, and the semilocal search for the defect's structures."]}}